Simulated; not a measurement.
{"formula": "CuPS3", "space_group": "P4_2/mnm", "property": "electronic permittivity and Born charges", "method": {"name": "HSE06 perturbation theory, with the ions held, on the structure from r²SCAN", "program": "dft", "known_error": "In our tests of HSE06 on 19 crystals without moments, the electronic permittivity was typically 2% from the measured one, and at worst 35% too low."}, "notes": ["Those differ slightly, which adds to the error of any difference between the runs, and can by itself fail a check.", "The indices and the reflectance, at normal incidence, hold well below the gap and above the vibrations, and the polarisability is by Clausius and Mossotti's relation. A single permittivity is a mean over directions, and the single index and the reflectance follow from the mean electronic permittivity. The principal indices are listed lowest first, and the birefringence is their spread.", "Tensors have x along a and y in the plane of a and b, and a Born tensor is that of the atom at its site's listed position, with a row for each direction of the field. An element's sites are numbered in the structure's order.", "The structure's stability wasn't tested in HSE06.", "The remaining notes are on the crystal's structure and ground state.", "r²SCAN puts Cu's and Ag's filled d levels too high, so such a compound's gap is typically 0.6 to 1.1 eV too narrow, and can close."], "caution": "Some of these results are doubtful; see the notes after them.", "values": {"electronic_permittivity": 5.56, "refractive_index": 2.36, "principal_refractive_indices": [2.241, 2.241, 2.576], "birefringence": 0.335, "reflectance_below_the_gap": 0.164, "electronic_polarisability_Å3_per_formula_unit": 15.2, "electronic_permittivity_tensor": [[5.02, 0, 0], [0, 5.02, 0], [0, 0, 6.64]], "born_charges_e": [{"site": "Cu", "mean": 0.62, "tensor": [[0.65, 0.1, 0], [-0.1, 0.65, 0], [0, 0, 0.57]]}, {"site": "P", "mean": 2.81, "tensor": [[1.87, -1.47, 0], [-1.47, 1.87, 0], [0, 0, 4.71]]}, {"site": "S1", "mean": -1.13, "tensor": [[-0.36, -0.06, 0], [-0.06, -0.36, 0], [0, 0, -2.68]]}, {"site": "S2", "mean": -1.15, "tensor": [[-1.08, -0.59, -0.21], [-0.59, -1.08, -0.21], [-0.54, -0.54, -1.3]]}]}, "structure": {"cell": {"a": 5.318, "c": 14.903}, "sites": [["Cu", "4d", 0, 0.5, 0.25], ["P", "4e", 0, 0, 0.0957], ["S", "4f", 0.2089, 0.2089, 0], ["S", "8j", 0.2671, 0.2671, 0.3366]], "relaxed_in": "r²SCAN", "starting_structure": "a calculated one from the Materials Project"}, "ground_state": {"method": "r²SCAN", "program": "dft", "energy_above_hull_meV_per_atom": 0, "magnetic_order": "none"}, "notes_on_the_results": {"notes": ["The field's k-mesh was a little too coarse. So HSE06's response is corrected by two thirds of the change that r²SCAN shows from that mesh to a converged one, since HSE06's electronic permittivity changed by about that share in our tests. Uncorrected, the mean electronic permittivity is 5.41.", "Where the gap without exact exchange is narrow or closed, as it is here, HSE06's electronic permittivity can be far off."]}, "run_times": {"this_property": ["HSE06 single point (20 atoms, 16 k-points): 16 s on 16 vCPUs (AMD EPYC).", "HSE06 DFPT permittivity and Born charges with their ground state (20 atoms, 16 k-points): 6.5 min on 32 vCPUs (AMD EPYC).", "r²SCAN DFPT permittivity and Born charges with their ground state (20 atoms, 16 k-points): 43 s on 16 vCPUs (AMD EPYC).", "r²SCAN DFPT permittivity and Born charges with their ground state (20 atoms, 36 k-points, 36-point k-mesh for the density and further k-points of its own for the field's response): 27 s on 16 vCPUs (AMD EPYC).", "Together these used 3.9 vCPU-hours."]}}